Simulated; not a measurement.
{"formula": "CrSi2", "space_group": "P6_222", "property": "band gap", "method": {"name": "HSE06, without phonons or spin–orbit coupling, but for the values that name the coupling", "program": "dft", "known_error": "In our tests on eight compounds of Cr, Fe, Co or Ni without moments, HSE06's gap was always wider than the measured one, by 0.5 to 2.3 eV, about as much as it lay above plain r²SCAN's."}, "notes": ["The remaining notes are on the crystal's structure and ground state.", "A real form can lie above another if it is made at high pressure or temperature. DFT can also misrank two forms, as r²SCAN puts rutile above anatase, and hcp Co above bcc.", "r²SCAN puts the magnetic metals Cr, Fe and Co too low in energy beside many of their compounds, so one that has been made can seem unstable, most of all where that element is among its competing phases."], "caution": "The crystal's structure or ground state is in some doubt; see the notes after the results.", "structure": {"cell": {"a": 4.365, "c": 6.314}, "sites": [["Cr", "3c", 0.5, 0, 0], ["Si", "6i", 0.1661, 0.3322, 0]], "relaxed_in": "r²SCAN", "starting_structure": "a measured one from the Crystallography Open Database"}, "values": {"band_gap_eV": 1.38, "gap_type": "indirect", "valence_top_at": "L", "conduction_bottom_at": "M", "least_direct_gap_eV": 1.61, "least_direct_gap_at": "L", "band_gap_with_spin_orbit_eV": 1.38}, "measured": ["The measured band gap is about 0.35 eV, an indirect gap, at an unstated temperature, by optical absorption, on a polycrystalline film, taken here to be of the form with space group P6_222 (Bost and Mahan, Journal of Applied Physics, 1988).", "A measured gap includes the effects of vibrations and of spin–orbit coupling, which usually narrow it, and an optical one is lower again by the exciton's binding. Where the gap is indirect, a value that isn't said to be direct or indirect may be the lowest direct gap.", "Measured: band gap 0.35 eV (C40 hexagonal, indirect).", "Measured: band gap 0.35 eV (C40, single crystal).", "Measured: band gap 0.35 eV (C40, thermal gap, resistivity and Hall effect).", "Measured: smallest direct gap 0.67 eV (optical absorption)."], "ground_state": {"method": "r²SCAN", "program": "dft", "energy_above_hull_meV_per_atom": 21, "band_gap_eV": 0.57, "magnetic_order": "none"}, "notes_on_the_results": {"notes": ["Spin–orbit coupling doesn't change the gap in r²SCAN on this structure, and so is taken not to change HSE06's.", "The remaining notes are on the crystal's structure and ground state.", "The crystal lies 21 meV per atom above another structure of this formula, one from the Materials Project in space group I4/mmm."]}, "run_times": {"this_property": ["HSE06 single point with band energies (9 atoms, 180 k-points, bands at 2 k-points): 22 s on 16 vCPUs (AMD EPYC).", "r²SCAN+SOC single point with band energies (9 atoms, 180 k-points, with a search for the band edges): 60 s on 16 vCPUs (Intel Xeon).", "Together these used 22 vCPU-minutes.", "Of these, the runs added for a study of the band edges with spin–orbit coupling used 16 vCPU-minutes."]}}